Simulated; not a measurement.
{"formula": "Na2TcF6", "space_group": "P-3m1", "property": "Bader charges", "method": {"name": "r²SCAN, with Bader's analysis of the density", "program": "our DFT code", "known_error": "In our tests on over 100 crystals, our DFT code's and VASP's mean charges of an element differed by 0.01 e in the median, and by about 0.3 e at most, in perchlorates, where our DFT code's match a calculation with all the electrons."}, "notes": ["A Bader charge is not an oxidation state: in a salt it's usually smaller, and in an alloy it also counts how the atoms share the space.", "Our own script averages the atoms' charges, and gives any maximum of the density on a bond between two like atoms of a non-metal or metalloid to those atoms.", "The remaining notes are on the crystal's structure and ground state.", "r²SCAN can choose the wrong magnetic order, or give one to a crystal that really has none."], "caution": "The crystal's structure or ground state is in some doubt; see the notes after the results.", "structure": {"cell": {"a": 5.543, "c": 4.332}, "sites": [["Na", "2d", "1/3", "2/3", 0.3456], ["Tc", "1a", 0, 0, 0], ["F", "6i", 0.1695, 0.8305, 0.7575]], "relaxed_in": "r²SCAN", "starting_structure": "a calculated one from the Materials Project"}, "values": {"mean_charges_e": {"Na": 0.93, "Tc": 2.4, "F": -0.71}, "mean_basin_volumes_Å3": {"Na": 9.4, "Tc": 10.3, "F": 14.4}}, "ground_state": {"method": "r²SCAN", "program": "our DFT code", "energy_above_hull_meV_per_atom": 85, "magnetic_order": "antiferromagnetic"}, "notes_on_the_results": {"notes": ["The remaining notes are on the crystal's structure and ground state.", "The crystal lies 85 meV per atom above another structure of this formula, one from OQMD in space group P4_2/mnm.", "Without a U, the gap in r²SCAN of a compound with moments on an open d shell can be several times too narrow."]}, "run_times": {"this_property": ["Our DFT code, r²SCAN single point with Bader charges (18 atoms, 240 k-points, spin-polarised): 34 s on 16 vCPUs (AMD EPYC)."]}}